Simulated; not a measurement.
{"formula": "CuCl2", "space_group": "C2/m", "property": "relaxed structure and ground state", "method": {"name": "r²SCAN+D4", "program": "dft", "in_general": "The crystal is relaxed with density functional theory in a plane-wave PAW code, using r²SCAN+D4, with spin. That is r²SCAN, a meta-GGA functional, with the D4 correction for dispersion forces. DFT starts from a learned potential's guess (PET-MAD or PET-OMat) where that lies near the starting structure, and from the starting structure too where the guess goes far. A few collinear magnetic orders are tried wherever a moment survives, and the relaxation keeps the starting symmetry unless such an order lowers it. All this is at 0 K, for perfectly ordered crystals, without zero-point energy, spin–orbit coupling or a Hubbard U. D4 adds an attraction between pairs of atoms, whose strength goes by their elements, their numbers of neighbours and their estimated charges, and a term for triples. For many elements the pairs' strength can change abruptly with the number of neighbours, which put steps of up to 40 meV per atom in the energies of their measured crystals as we scaled the cells. Such steps turned up with Be, Na, Mg, K, Ca, Cr, Mn, Fe, Co, Ni, Rb, Sr, Tc, Ru, Pd, In, Sn, Cs, Ba, Eu, Re, Os, Tl and Pb, though seldom with some of them. Smaller ones, of up to about 7 meV per atom, also turned up with some of the other elements, most often Mo and W."}, "structure": {"cell": {"a": 6.84, "b": 3.29, "c": 6.619, "beta": 119.39}, "sites": [["Cu", "2a", 0, 0, 0], ["Cl", "4i", 0.2728, 0, 0.7646]], "relaxed_in": "r²SCAN+D4", "starting_structure": "a measured one from the Crystallography Open Database", "before_relaxation": {"space_group": "C2/m", "cell": {"a": 6.904, "b": 3.299, "c": 6.635, "beta": 119.5}, "sites": [["Cu", "2a", 0, 0, 0], ["Cl", "4i", 0.2754, 0, 0.7706]]}}, "values": {"volume_Å3_per_atom": 21.63, "density_g_per_cm3": 3.44, "formation_energy_eV_per_atom": -0.779, "band_gap_eV": 1.16, "least_direct_gap_eV": 1.23, "magnetic_order": "antiferromagnetic", "net_spin_moment_μB_per_formula_unit": 0.0, "largest_atomic_spin_moment_μB": 0.57}, "measured": ["Measured at an unlisted temperature: a = 6.904 Å, b = 3.299 Å, c = 6.635 Å and β = 119.50° (Burns and Hawthorne, American Mineralogist 78, 187, 1993; COD 9001506). The relaxed volume is 1.3% smaller. In the measured cell, the relaxed fractional coordinates put every atom within 0.04 Å of its measured place."], "notes_on_the_results": {"notes": ["Relaxed CuCl₂: space group C2/m, 3 atoms in the primitive cell, 21.63 Å³ per atom, 3.44 g/cm³", "Neighbours: Cu has 6 Cl (4 at 2.27 and 2 at 2.96 Å). Cl has 3 Cu (2 at 2.27 and 1 at 2.96 Å, the nearest two 93° apart). The shortest Cu–Cu distance is 3.29 Å.", "The strongest bonds, judged by their lengths, form chains, and the shortest contact between those is Cu–Cl at 2.96 Å.", "Formation energy: −0.779 eV per atom, from fcc Cu (space group Fm-3m) and Cl₂ molecules.", "Magnetism: antiferromagnetic, with no net moment. Spins are opposed in half of the Cu–Cu pairs at 3.29 Å and in 3/4 at 3.79 Å. The moments within atomic spheres, whose radii are about 0.4 of each atom's shortest bond and so grow with it, are Cu ±0.57; Cl ±0.16 and 0.00 μB.", "This is the lowest state found from ten collinear starts. On the structure relaxed from parallel spins, rougher runs with fewer k-points give the states these energies in meV per Cu, by the share of Cu–Cu pairs that are opposed: this order (half at 3.30 Å, 3/4 at 3.79 Å and 1/4 at 6.01 Å), −10.4; half at 3.30 Å, 1/4 at 3.79 Å and half at 6.01 Å, −10.3; half at 3.30 Å, 3/4 at 3.79 Å and half at 6.01 Å, −10.2; none at 3.30 Å, all at 3.79 Å and half at 6.01 Å, −4.1; parallel, 0; all at 3.30 Å, half at 3.79 Å and half at 6.01 Å, +13.7. With each relaxed and with the full k-points, this state lies 11.1 meV per Cu below parallel spins. The list leaves out further states, from −3.9 up.", "Band gap (r²SCAN+D4): 1.16 eV, indirect. The least direct gap is 1.23 eV. That is in the zone of the magnetic cell, which is 4 times as large as the crystal's primitive cell and folds its bands."]}, "run_times": {"this_calculation": ["r²SCAN+D4 single point, 13 runs: from 4 s (3 atoms, 192 k-points, light settings) to 19 s (3 atoms, 648 k-points, spin-polarised) on 4 vCPUs, summing to 2.0 min.", "r²SCAN+D4 relaxation (3 atoms, 324 k-points, spin-polarised, 7 steps): 19 s on 4 vCPUs (Intel Xeon).", "r²SCAN+D4 relaxation, 4 runs (spin-polarised): from 4 s (3 atoms, 576 k-points, 2 steps) to 36 s (12 atoms, 216 k-points, 5 steps) on 16 vCPUs (AMD EPYC), summing to 59 s.", "r²SCAN+D4 single point with band energies, 3 runs (12 atoms, 216 k-points, spin-polarised): from 12 s (bands at 60 k-points) to 25 s (bands at 99 k-points) on 16 vCPUs (AMD EPYC), summing to 56 s.", "Together these used 40 vCPU-minutes."]}}